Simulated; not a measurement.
{"formula": "Sb2AsS2", "space_group": "C2/m", "property": "point defect", "of": {"defect": "Br on S's site", "site": ["S", "4i", 0.2037, 0, 0.7369]}, "method": {"name": "r²SCAN+rVV10 supercell at one k-point, searched from several starting structures in PBEsol, corrected for its size, and set against HSE06's band edges", "program": "VASP 6.6.1, with our DFT code for the band edges and the permittivity, and pydefect 0.10.1 for the correction", "known_error": "Twenty donors' levels were 0.15 eV from measured ones on average, but the seven deeper than 0.1 eV were 0.4 off and the worst 1.4; formation energies were 0.5 eV off for Schottky and Frenkel pairs, nearly all in halides, and a like calculation of neutral oxygen vacancies was 0.8 eV off."}, "notes": ["Br₂ is taken as no richer than at 1000 K and 1 bar, and all else is at 0 K.", "A DX centre isn't ruled out, since the search has missed that deep state of charge −1 in other such donors. Only the nearest neighbours are listed, so longer bonds may be left out."], "caution": "Some of these results are doubtful; see the notes after them.", "structure": {"cell": {"a": 10.886, "b": 3.95, "c": 12.747, "beta": 116.44}, "sites": [["Sb", "4i", 0.0499, 0, 0.3301], ["Sb", "4i", 0.1909, 0, 0.1011], ["As", "4i", 0.3949, 0, 0.5117], ["S", "4i", 0.2037, 0, 0.7369], ["S", "4i", 0.3996, 0, 0.0747]], "relaxed_in": "r²SCAN+rVV10", "starting_structure": "a measured one from the Crystallography Open Database"}, "values": {"host_band_gap_eV": 0.64, "stable_charges": [1, 0], "further_charges_may_be_stable": true, "transition_levels": [{"charges": "+1/0", "above_valence_band_eV": 0.64, "below_conduction_band_eV": 0.0, "kind": "shallow donor"}], "formation_energy_with_fermi_level_at_valence_band_top_eV": {"+1": 0.19, "0": 0.83}, "formation_energy_with_fermi_level_in_mid_gap_eV": 0.51, "growth_for_these_energies": {"favours_the_defect": "most", "chemical_potentials_from_elements_at_0_K_eV": {"Br": -1.08, "S": -0.55}, "in_equilibrium_with": ["Br₂ gas at 1000 K and 1 bar", "elemental Sb", "solid SbAs from the Materials Project"]}}, "ground_state": {"method": "r²SCAN+rVV10", "program": "our DFT code", "energy_above_hull_meV_per_atom": 0, "magnetic_order": "none"}, "notes_on_the_results": {"notes": ["Charges from +1 to −1 were calculated, in a supercell of 50 atoms whose images lie 10.9 Å apart. There, at one mean-value k-point, away from Γ, VASP relaxed ten defect structures with PBEsol, and then, with r²SCAN+rVV10, the best at each charge that the defect held. A relaxation stops, often at its first step in the second functional, once it is predicted to gain under 4 meV more in the first or 8 meV in the second, and that gain is counted. One that runs out of steps may have up to 50 meV left. The size correction (after Kumagai and Oba) uses a static permittivity of 15 to over 200 by axis. Of two sites it is on the one that is lowest at a charge of +1, by 0.17 eV in PBEsol. Its other charges were started only there, and on another site its levels may differ.", "Aligned by the mean electrostatic potential, HSE06's valence-band top lies 0.13 eV below r²SCAN+rVV10's, and its conduction-band bottom 0.18 eV above r²SCAN+rVV10's, whose gap is 0.33 eV with the supercell's settings. These values leave out spin–orbit coupling, which narrows the ground state's gap by 0.03 eV. Unless it is said below, a deep level stays put while those edges move, so its depth changes by that edge's shift.", "The level (+1/0) is shallow: no deeper state of its electron was found by a search that began in PBEsol, and a hydrogen-like model with a calculated band mass of 0.22 free-electron masses binds it by under 0.01 eV.", "At a charge of +1, it has 3 Sb at 2.94 to 3.00 Å and 2 As at 3.41 Å, where S had 3 Sb at 2.50 to 2.71 Å and 2 As at 3.47 Å.", "With the Fermi level at the valence-band top, the formation energy is 1.96 eV at a charge of −1. By these runs that charge is never stable, and in a larger cell the defect may not keep it.", "The remaining notes are on the crystal's structure and ground state.", "In r²SCAN+rVV10, a gap as narrow as this crystal's is often half the real one, or less."]}, "run_times": {"this_property": ["Our DFT code, r²SCAN single point, 2 runs (10 atoms): 4 s (36 k-points) and 11 s (180 k-points) on 4 vCPUs (AMD EPYC).", "Our DFT code, r²SCAN single point with band energies (10 atoms, 120 k-points, bands at 169 k-points): 8 s on 16 vCPUs (AMD EPYC).", "Our DFT code, r²SCAN single point with band energies, 4 runs (10 atoms): from 10 s (120 k-points, bands at 10 k-points) to 22 s (108 k-points, bands at 4 k-points) on 4 vCPUs, summing to 54 s.", "Our DFT code, HSE06 single point with band energies (10 atoms, 100 k-points, bands at 3 k-points): 41 min on 16 vCPUs (AMD EPYC).", "Our DFT code, r²SCAN DFPT Γ-point phonons, permittivity and Born charges with their ground state (10 atoms, 180 k-points, 288-point k-mesh for the field's response in a reduced basis): 28 min on 16 vCPUs (AMD EPYC).", "Our DFT code, r²SCAN DFPT Γ-point phonons with their ground state (10 atoms, 735 k-points): 35 min on 16 vCPUs (AMD EPYC).", "pydefect, finite-size charge corrections, 9 runs: 2 to 3 s each on 4 vCPUs (Intel Xeon), summing to 19 s.", "Its runs, timed or not, include those on the perfect crystal, and any on an element, but not those behind its hull of competing phases."]}}